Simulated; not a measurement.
{"formula": "Mg8IrAg2", "space_group": "C2/m", "property": "electric field gradients and quadrupole couplings", "method": {"name": "r²SCAN", "program": "dft", "known_error": "These runs use's own PAW data, which differ from the ground state's."}, "notes": ["The gradients are for atoms at rest. Vzz is the tensor's principal value of largest size. A coupling is the size of eQVzz/h, for the isotope's tabulated quadrupole moment Q (Stone, IAEA, INDC(NDS)-0833, 2021). A site's number counts its element's sites in the structure's order.", "Spin–orbit coupling is left out, which can move the gradients at and beside Ir. In our tests it moved some heavy elements' by next to nothing, and Bi's in Bi₂Se₃ by over half."], "caution": "Some of these results are doubtful; see the notes after them.", "values": {"sites": {"Mg1": {"Vzz_1e21_V_per_m2": 2.38, "asymmetry": 0.7, "isotope": "25Mg", "quadrupole_coupling_size_MHz": 11.4, "highest_NQR_line_MHz": 3.18}, "Mg2": {"Vzz_1e21_V_per_m2": -1.57, "asymmetry": 0.18, "isotope": "25Mg", "quadrupole_coupling_size_MHz": 7.57, "highest_NQR_line_MHz": 2.26}, "Mg3": {"Vzz_1e21_V_per_m2": -0.42, "asymmetry": 0.92, "isotope": "25Mg", "quadrupole_coupling_size_MHz": 2.02, "highest_NQR_line_MHz": 0.541}, "Mg4": {"Vzz_1e21_V_per_m2": -1.5, "asymmetry": 0.54, "isotope": "25Mg", "quadrupole_coupling_size_MHz": 7.19, "highest_NQR_line_MHz": 2.05}, "Ir": {"Vzz_1e21_V_per_m2": -6.74, "asymmetry": 0.31, "Vzz_axis": "at 41° to its shortest bond (to Mg)", "isotope": "191Ir", "quadrupole_coupling_size_MHz": 133, "highest_NQR_line_MHz": 67.5}, "Ag": {"Vzz_1e21_V_per_m2": 3.91, "asymmetry": 0.54}}}, "structure": {"cell": {"a": 14.997, "b": 4.61, "c": 6.665, "beta": 112.85}, "sites": [["Mg", "4i", 0.1094, 0, 0.4232], ["Mg", "4i", 0.1599, 0, 0.9191], ["Mg", "4i", 0.3252, 0, 0.772], ["Mg", "4i", 0.4795, 0, 0.2184], ["Ir", "2a", 0, 0, 0], ["Ag", "4i", 0.3133, 0, 0.3307]], "relaxed_in": "r²SCAN", "starting_structure": "a calculated one from the Alexandria database"}, "ground_state": {"method": "r²SCAN", "program": "dft", "energy_above_hull_meV_per_atom": 44, "magnetic_order": "none"}, "notes_on_the_results": {"notes": ["At Ir, a coarser mesh of k-points changes the gradient by 11%.", "By Löwdin's projections in the DFT code, Ir's d orbitals hold 8.83 electrons, and dxy + dx²−y² − (dxz + dyz)/2 − dz² is −0.03, with z along the axis of Vzz. These counts move charge from anions to cations, so they compare only between sites with like neighbours, and to about 0.03 electron. A positive imbalance makes Vzz more positive, but uneven p orbitals, which aren't counted, often outweigh it.", "The gradient at Ir is less sure than the known error says.", "At Mg1, Mg2, Mg3, Mg4 and Ag, a coarser mesh of k-points may change the gradient by up to a quarter, or by 0.04 × 10²¹ V/m² where it is small.", "Where the asymmetry is near 1, Vzz's sign and axis say little."]}, "run_times": {"this_property": ["r²SCAN single point with electric field gradients (11 atoms, 960 k-points): 3.1 min on 4 vCPUs (Intel Xeon).", "r²SCAN single point with electric field gradients on a coarser k-mesh as a check (11 atoms, 432 k-points): 31 s on 4 vCPUs (Intel Xeon).", "r²SCAN single point (11 atoms, 432 k-points): 9 s on 16 vCPUs (AMD EPYC).", "Together these used 17 vCPU-minutes."]}}